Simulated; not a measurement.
{"formula": "Ba3NiNb2O9", "space_group": "P-3m1", "property": "orbital make-up of the electronic states", "method": {"name": "r²SCAN+U (U = 2.4 eV on Ni), with Löwdin's projections of the states", "program": "our DFT code", "known_error": "In our tests on eleven compounds of Cr to Ni, VASP's U, which acts on other orbitals than our DFT code's, gave the d states 1 to 9 points more of the valence edge, in one made the lowest empty state another band's, and moved the d states' centre up by up to 0.4 eV and the anion's p down by up to 0.6 in the five where those were compared, while another choice of orbitals often changes a share by 10 to 60% of itself."}, "notes": ["Our DFT code projects the states on free atoms' orbitals, made orthogonal by Löwdin's method, and our own script averages over energy, so counts and shares are approximate.", "A shell's centre is the mean energy of the middle 80% of its filled states, over all its element's atoms, and its marks are the means around their 10% and 90% points. Its count includes its share of the bonds, so a formally empty shell has one too.", "What a shell has below the lowest energy that is counted, as in the 2s bands of N, O and F, is left out, so its count can be short.", "Energies are from the valence-band top, and states are counted down to −12 eV, or −17 for Ba 5p. A shell may have gaps between its marks, so its centre is a mean and needn't be a level. Weight in a distant band can pull a mark far out, and the centre too.", "The U lowers the filled states of the shell that it acts on and raises the empty ones, so these figures depend on its size.", "The shares of the highest filled and the lowest empty state are means over any states that are degenerate with them. Those within 0.3 eV can differ, since a flatter band nearby can outweigh that state.", "The rest of the states lies in shells that aren't named, such as most elements' outer s, or in no orbital, as between the atoms. Most metals' empty p shells aren't projected on, so their neighbours' counts and shares take in part of that weight.", "The empty d shell of Ba is projected on for the shares, and not for the counts.", "The d shell of Ba is wide enough to take in part of the neighbours' states, so its weight in the filled states can be too high.", "These states are calculated without spin–orbit coupling, which would split Ba 5p.", "The remaining notes are on the crystal's structure and ground state.", "In our tests on oxides of divalent Mn or Ni, the gap in r²SCAN with a U was mostly too narrow, by up to 1.8 eV.", "r²SCAN+U can choose the wrong magnetic order, or give one to a crystal that really has none."], "structure": {"cell": {"a": 5.767, "c": 7.084}, "sites": [["Ba", "1a", 0, 0, 0], ["Ba", "2d", "1/3", "2/3", 0.3356], ["Ni", "1b", 0, 0, 0.5], ["Nb", "2d", "1/3", "2/3", 0.8214], ["O", "3e", 0.5, 0, 0], ["O", "6i", 0.1714, 0.8286, 0.6741]], "relaxed_in": "r²SCAN+U (U = 2.4 eV on Ni)", "starting_structure": "a calculated one from the Open Quantum Materials Database"}, "values": {"filled_shells": {"Ba 5p": {"electrons_per_atom": 5.9, "centre_eV": -10.32, "lower_mark_eV": -10.6, "upper_mark_eV": -8.8}, "Ni 3d": {"electrons_per_atom": 8.2, "centre_eV": -2.46, "lower_mark_eV": -4.8, "upper_mark_eV": -0.5}, "Nb 4d": {"electrons_per_atom": 2.6, "centre_eV": -3.35, "lower_mark_eV": -5.2, "upper_mark_eV": -2.0}, "O 2p": {"electrons_per_atom": 5.1, "centre_eV": -1.95, "lower_mark_eV": -4.2, "upper_mark_eV": -0.4}}, "shares_within_0.3_eV_of_the_valence_band_top_percent": {"O 2p": 88, "Ni 3d": 8, "Ba 5d": 1, "Nb 4d": 1, "the rest": 2}, "shares_within_0.3_eV_of_the_conduction_band_bottom_percent": {"Nb 4d": 70, "O 2p": 18, "Ba 5d": 6, "Ni 3d": 1, "the rest": 4}, "shares_of_the_highest_filled_state_percent": {"O 2p": 84, "Ni 3d": 12, "Nb 4d": 1, "Ba 5d": 1, "the rest": 3}, "shares_of_the_lowest_empty_state_percent": {"Nb 4d": 68, "O 2p": 18, "Ba 5d": 6, "Ni 3d": 1, "the rest": 6}}, "ground_state": {"method": "r²SCAN+U", "program": "our DFT code", "energy_above_hull_meV_per_atom": 0, "magnetic_order": "antiferromagnetic"}, "notes_on_the_results": {"notes": ["The highest energy at which Ba 5p holds most of the states is −9.95 eV, and the next band begins 4.70 eV above that."]}, "run_times": {"this_property": ["Our DFT code, r²SCAN+U single point with density of states, 2 runs (30 atoms, 5×5×5 k-mesh, 11×11×11 k-mesh for the density of states, spin-polarised): 6.8 to 7.5 min each on 16 vCPUs (Intel Xeon).", "Of these, the runs added for the analysis of the shells used 1.8 vCPU-hours.", "Of these, the runs added for the analysis of the band edges used 2.0 vCPU-hours."]}}